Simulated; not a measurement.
{"material": "amorphous SiO₂/largely crystalline HfO₂ with an oxide layer of 75% B and 25% Li", "family": "dipole layers between amorphous silica and largely crystalline hafnia", "design": {"dopant": "Li", "codopant": "B", "share": 75}, "added_cations_1e14_per_cm2": {"B": 5.44, "Li": 1.81}, "method": "Learned potentials made this structure. NEP89 quenched the two films, and PET-MAD relaxed them, and then, with every mass set to 25 u, melted the middle of the stack at 5000 K, held it at 3200 K for 4.5 ps, cooled it to 1400 K in 9 ps and then to 100 K, and relaxed it. r²SCAN at 500 eV (PAW, Γ point, dipole correction) then relaxed it for up to 12 steps, towards 0.12 eV/Å. Atoms tagged 0 stayed where the potentials put them, and those tagged 2 moved as one body. The undoped stacks' and crystalline oxides' values were calculated beforehand in the DFT code, with the same PAW files. A threshold shift is the vacuum step of a blank, which is the same stack with a layer of HfO₂, less this stack's.", "check_against_measurements": "This method missed its check: for six elements, differences between mean shifts were 0.32 V off, where 0.25 was allowed and predicting no change gives 0.44. That supports a large change's direction, and not its size. The other quantities are unchecked. No measured shift was compared for B. No measured shift was compared for Li.", "limits": "There is no silicon channel, gate metal or fixed charge, and the layer was put at the interface by hand. The potentials have no explicit long-range electrostatics. PET-MAD's energies favour large dipoles more than r²SCAN's do, so it probably exaggerates differences between layers. The slab's free faces can set its gap. The melt's height is fixed by an assumed volume for each oxide, which the added thickness mostly repeats.", "note": "This is one small glass. Its step scatters from glass to glass by 0.6 to 1.2 V, depending on the layer, so only the mean of many is a prediction. A state's shares are as the DFT code divides it among the atoms, and another division would give other shares.", "zero_of_the_shifts": "The blank only adds HfO₂ to HfO₂, which should shift nothing, yet its vacuum step lies 0.26 ± 0.05 V from that of the stack with no layer, for an unknown cause. So the zero of these shifts is unsure by about that much, and those from the blank were mostly more negative than the measured ones.", "threshold_shift_of_all_cells_V": {"mean": -0.619, "standard_error": 0.096, "cells": 128, "mean_from_the_stack_with_no_layer": -0.355}, "r2SCAN": {"vacuum_step_hafnia_less_silica_eV": -1.47, "slab_gap_eV": 4.171, "highest_filled_state_shares": {"O": 0.9, "Si": 0.0, "Hf": 0.01, "B": 0.05, "Li": 0.04}, "lowest_empty_state_shares": {"O": 0.4, "Si": 0.0, "Hf": 0.6, "B": 0.0, "Li": 0.0}, "threshold_shift_V": -0.22, "largest_force_left_eV_per_angstrom": 0.115, "dopants": {"B": {"effective_coordination_number": 2.72, "oxygen_bond_angstrom": 1.348, "share_of_its_oxygens_on_Si": 0.07, "share_of_its_oxygens_on_Hf": 0.57}, "Li": {"effective_coordination_number": 3.27, "oxygen_bond_angstrom": 1.929, "share_of_its_oxygens_on_Si": 0.14, "share_of_its_oxygens_on_Hf": 0.57}}, "Si_O_Si_bridges": 47, "oxygens_on_one_Si": 2, "O_O_bonds": 0}, "structure_from_the_learned_potentials": {"cell_angstrom": [10.5, 10.5, 28.0], "elements": "O O O O O O O O O Si O O Si Si O Si Si Si O O O O O O O Si O O O O O Si O O O O O O O O O O Si Si Si O Si O O O Si O O O Si Si O O Si Si Si O Si O Si Si O O Si O Si Si O Hf O O O O O O O Hf Hf O O O Hf Hf O Hf O O O Hf Hf O Hf O O O Hf O O O O O O Hf O O O O Hf O O Hf O Hf Hf O O O O Hf O Hf O O O O O Hf O Hf Hf O Hf Hf O Hf O Hf O O B O B O O O Li O O O B O B O O B B Li", "tags": "100100010010101110101101110110001101111000110010000000101110111110110000222121121221112121122211111112121211212221111122122112111222221221222122111111111111111111", "positions_angstrom": [[2.306, 2.51, 10.128], [7.977, 2.748, 6.773], [0.426, 9.484, 7.355], [2.284, 9.934, 13.282], [2.584, 2.646, 5.645], [4.185, 0.449, 6.107], [9.515, 9.741, 5.169], [1.532, 5.78, 9.723], [2.039, 4.202, 7.672], [7.746, 1.691, 7.968], [0.009, 9.794, 12.188], [6.371, 1.012, 7.512], [2.567, 1.067, 9.419], [0.568, 9.525, 5.729], [5.749, 4.369, 12.854], [5.293, 5.028, 9.544], [1.503, 5.849, 11.335], [9.56, 9.828, 8.143], [6.396, 10.241, 10.193], [1.297, 8.131, 5.232], [8.519, 6.03, 10.105], [4.089, 0.558, 9.547], [8.597, 4.931, 5.532], [8.53, 8.195, 11.616], [7.511, 2.077, 9.536], [2.235, 2.856, 11.732], [0.085, 3.268, 6.144], [7.841, 5.957, 12.71], [4.426, 8.58, 10.618], [8.351, 9.051, 7.388], [9.152, 0.88, 7.973], [5.559, 10.349, 6.765], [3.705, 2.702, 12.403], [0.014, 6.396, 11.824], [2.138, 6.81, 7.407], [1.827, 0.031, 10.49], [9.675, 9.448, 9.686], [6.191, 1.936, 11.817], [1.619, 4.333, 11.928], [9.245, 4.48, 8.115], [2.243, 1.184, 7.798], [7.773, 6.522, 7.483], [8.853, 6.606, 11.599], [4.483, 7.17, 11.475], [9.147, 3.828, 6.607], [1.614, 5.299, 5.349], [5.175, 3.201, 11.91], [8.038, 7.598, 5.146], [1.598, 0.23, 5.396], [6.657, 4.666, 8.742], [1.607, 3.85, 6.153], [4.051, 5.562, 8.665], [10.165, 6.702, 6.512], [6.602, 9.758, 5.625], [7.084, 1.095, 10.77], [1.216, 6.734, 6.072], [1.266, 1.706, 12.426], [3.344, 8.966, 15.149], [5.0, 9.715, 9.583], [2.69, 1.112, 6.228], [6.326, 5.807, 13.42], [2.903, 6.674, 11.709], [9.224, 9.593, 11.239], [5.486, 6.257, 10.562], [1.398, 0.082, 12.08], [8.066, 5.465, 8.663], [4.906, 3.72, 10.392], [8.38, 0.455, 11.498], [8.619, 6.443, 6.11], [5.19, 9.317, 7.996], [2.451, 5.576, 8.42], [8.099, 9.102, 5.776], [5.666, 3.974, 21.037], [4.197, 7.474, 22.424], [2.901, 2.227, 22.799], [4.374, 2.249, 19.012], [5.343, 9.224, 22.85], [7.095, 5.664, 19.127], [10.029, 4.009, 17.318], [8.196, 3.975, 20.847], [7.221, 3.932, 17.2], [6.783, 5.724, 21.328], [1.532, 2.227, 21.324], [1.852, 2.333, 19.161], [9.608, 5.811, 18.999], [1.858, 0.474, 17.372], [1.534, 9.226, 21.322], [0.533, 5.815, 17.48], [0.094, 2.224, 22.851], [3.304, 0.444, 18.738], [7.005, 7.427, 17.307], [2.902, 9.229, 22.797], [2.9, 5.73, 22.798], [4.196, 0.474, 22.427], [8.525, 4.038, 18.751], [2.032, 3.954, 17.068], [3.336, 4.01, 18.696], [7.514, 0.884, 16.978], [7.061, 2.196, 19.216], [0.993, 9.237, 15.271], [5.817, 9.168, 17.329], [2.947, 7.476, 20.84], [1.839, 9.224, 19.205], [5.341, 5.723, 22.85], [9.627, 9.275, 18.862], [8.151, 5.727, 22.803], [8.622, 8.28, 14.526], [5.877, 2.28, 17.585], [0.416, 3.976, 21.038], [7.048, 9.372, 19.029], [0.418, 7.476, 21.037], [0.095, 9.226, 22.85], [9.447, 7.475, 22.43], [6.296, 5.773, 15.043], [2.493, 4.364, 14.757], [5.986, 5.587, 17.077], [1.884, 7.518, 17.33], [0.679, 9.213, 17.41], [4.195, 3.973, 22.428], [8.197, 0.476, 20.845], [9.864, 7.496, 17.122], [8.153, 2.227, 22.804], [8.198, 7.474, 20.845], [0.611, 2.225, 17.546], [1.861, 5.648, 19.136], [6.784, 2.226, 21.33], [4.359, 9.122, 18.821], [4.714, 3.86, 17.077], [4.422, 5.793, 18.624], [2.946, 0.476, 20.841], [5.668, 0.476, 21.037], [9.449, 0.474, 22.428], [0.418, 0.476, 21.033], [1.532, 5.727, 21.324], [3.237, 7.437, 18.757], [5.343, 2.224, 22.854], [6.784, 9.225, 21.327], [8.52, 0.481, 18.794], [5.67, 7.474, 21.036], [9.446, 3.975, 22.431], [8.152, 9.228, 22.802], [8.456, 7.481, 18.698], [2.944, 3.976, 20.843], [0.094, 5.726, 22.852], [3.623, 7.718, 15.605], [4.874, 0.518, 17.247], [1.927, 3.55, 15.679], [9.808, 0.538, 16.983], [4.504, 7.583, 16.691], [8.83, 1.466, 14.964], [10.456, 1.83, 14.181], [0.89, 5.973, 15.41], [6.505, 9.337, 15.376], [1.178, 2.461, 15.507], [2.14, 9.383, 14.562], [3.184, 6.589, 14.974], [8.685, 0.984, 16.135], [5.309, 7.037, 12.887], [9.607, 2.18, 18.984], [7.564, 8.782, 14.921], [2.163, 5.69, 15.025], [10.278, 7.613, 15.002]]}, "structure_after_r2SCAN": {"cell_angstrom": [10.5, 10.5, 28.0], "elements": "O O O O O O O O O Si O O Si Si O Si Si Si O O O O O O O Si O O O O O Si O O O O O O O O O O Si Si Si O Si O O O Si O O O Si Si O O Si Si Si O Si O Si Si O O Si O Si Si O Hf O O O O O O O Hf Hf O O O Hf Hf O Hf O O O Hf Hf O Hf O O O Hf O O O O O O Hf O O O O Hf O O Hf O Hf Hf O O O O Hf O Hf O O O O O Hf O Hf Hf O Hf Hf O Hf O Hf O O B O B O O O Li O O O B O B O O B B Li", "tags": "100100010010101110101101110110001101111000110010000000101110111110110000222121121221112121122211111112121211212221111122122112111222221221222122111111111111111111", "positions_angstrom": [[2.459, 2.6, 10.079], [7.977, 2.748, 6.773], [0.426, 9.484, 7.355], [2.598, 10.074, 12.901], [2.584, 2.646, 5.645], [4.185, 0.449, 6.107], [9.515, 9.741, 5.169], [1.555, 5.793, 9.721], [2.039, 4.202, 7.672], [7.746, 1.691, 7.968], [0.124, 9.846, 12.135], [6.371, 1.012, 7.512], [2.631, 1.146, 9.37], [0.568, 9.525, 5.729], [5.834, 4.484, 12.851], [5.306, 5.063, 9.527], [1.582, 5.892, 11.323], [9.56, 9.828, 8.143], [6.418, 10.29, 10.212], [1.297, 8.131, 5.232], [8.603, 6.082, 10.044], [4.143, 0.631, 9.524], [8.597, 4.931, 5.532], [8.604, 8.24, 11.572], [7.527, 2.101, 9.53], [2.359, 2.928, 11.675], [0.085, 3.268, 6.144], [7.974, 5.976, 12.589], [4.419, 8.647, 10.564], [8.351, 9.051, 7.388], [9.152, 0.88, 7.973], [5.559, 10.349, 6.765], [3.791, 2.765, 12.42], [0.111, 6.471, 11.788], [2.138, 6.81, 7.407], [1.788, 0.126, 10.324], [9.717, 9.468, 9.679], [6.285, 2.023, 11.843], [1.691, 4.375, 11.905], [9.245, 4.48, 8.115], [2.243, 1.184, 7.798], [7.773, 6.522, 7.483], [8.97, 6.667, 11.515], [4.552, 7.247, 11.392], [9.147, 3.828, 6.607], [1.614, 5.299, 5.349], [5.262, 3.283, 11.938], [8.038, 7.598, 5.146], [1.598, 0.23, 5.396], [6.657, 4.666, 8.742], [1.607, 3.85, 6.153], [4.051, 5.562, 8.665], [10.165, 6.702, 6.512], [6.602, 9.758, 5.625], [7.13, 1.136, 10.785], [1.216, 6.734, 6.072], [1.336, 1.791, 12.297], [3.775, 9.45, 14.839], [5.032, 9.778, 9.566], [2.69, 1.112, 6.228], [6.471, 5.95, 13.271], [2.992, 6.705, 11.677], [9.3, 9.644, 11.232], [5.538, 6.34, 10.464], [1.468, 0.182, 11.918], [8.066, 5.465, 8.663], [4.943, 3.794, 10.433], [8.435, 0.487, 11.492], [8.619, 6.443, 6.11], [5.19, 9.317, 7.996], [2.451, 5.576, 8.42], [8.099, 9.102, 5.776], [6.266, 4.516, 20.654], [4.796, 8.017, 22.041], [3.501, 2.77, 22.416], [4.937, 2.773, 18.666], [5.943, 9.766, 22.467], [7.665, 6.21, 18.761], [10.564, 4.54, 16.934], [8.796, 4.518, 20.464], [7.748, 4.441, 16.871], [7.383, 6.266, 20.945], [2.132, 2.77, 20.941], [2.415, 2.87, 18.763], [10.159, 6.342, 18.619], [2.373, 1.008, 16.983], [2.133, 9.768, 20.939], [1.074, 6.346, 17.117], [0.694, 2.766, 22.468], [3.841, 0.988, 18.347], [7.531, 7.982, 16.945], [3.502, 9.771, 22.414], [3.5, 6.273, 22.415], [4.796, 1.016, 22.044], [9.092, 4.554, 18.366], [2.566, 4.452, 16.656], [3.859, 4.527, 18.318], [7.98, 1.262, 16.622], [7.631, 2.703, 18.829], [1.411, 9.679, 14.967], [6.373, 9.75, 16.972], [3.546, 8.018, 20.457], [2.423, 9.774, 18.824], [5.941, 6.266, 22.467], [10.192, 9.811, 18.506], [8.751, 6.269, 22.42], [8.989, 8.673, 14.246], [6.398, 2.801, 17.229], [1.016, 4.519, 20.655], [7.619, 9.902, 18.683], [1.017, 8.019, 20.654], [0.695, 9.768, 22.467], [10.047, 8.018, 22.047], [6.592, 6.12, 14.855], [2.982, 4.898, 14.352], [6.496, 6.113, 16.845], [2.41, 8.052, 16.986], [1.208, 9.737, 17.06], [4.795, 4.516, 22.045], [8.796, 1.018, 20.462], [10.388, 8.024, 16.755], [8.752, 2.77, 22.422], [8.798, 8.017, 20.462], [1.148, 2.748, 17.146], [2.415, 6.169, 18.75], [7.384, 2.768, 20.947], [4.936, 9.685, 18.47], [5.235, 4.381, 16.763], [4.957, 6.326, 18.312], [3.546, 1.019, 20.458], [6.268, 1.018, 20.655], [10.049, 1.017, 22.045], [1.018, 1.018, 20.651], [2.131, 6.27, 20.941], [3.802, 7.998, 18.378], [5.943, 2.767, 22.471], [7.384, 9.768, 20.944], [9.069, 1.005, 18.421], [6.27, 8.017, 20.654], [10.046, 4.518, 22.048], [8.752, 9.771, 22.42], [9.002, 8.018, 18.314], [3.544, 4.518, 20.46], [0.693, 6.268, 22.469], [4.123, 8.234, 15.33], [5.358, 1.065, 16.853], [2.411, 4.075, 15.263], [10.3, 1.077, 16.581], [5.017, 8.16, 16.402], [9.188, 1.909, 14.578], [10.765, 2.43, 13.857], [1.397, 6.503, 15.045], [6.854, 9.792, 14.944], [1.616, 3.017, 15.084], [2.552, 9.742, 14.244], [3.716, 7.07, 14.76], [9.137, 1.429, 15.756], [5.47, 7.174, 12.735], [10.176, 2.701, 18.596], [7.922, 9.211, 14.552], [2.674, 6.213, 14.682], [10.685, 8.103, 14.694]]}, "run_times": ["melt and quench of 2 cells with the learned potential PET-MAD, 64 runs (162 atoms): 2,270 to 5,914 s each on 4 vCPUs (AMD EPYC, Intel Xeon).", "r²SCAN relaxation, 128 runs (162 atoms): 100 to 643 s each on 16 vCPUs (AMD EPYC, Intel Xeon).", "HSE06 single point, 4 runs (162 atoms): 391 to 588 s each on 16 vCPUs (AMD EPYC)."]}